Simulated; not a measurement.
{"formula": "LaFe2Ga8", "space_group": "Pbam", "property": "a calculation that gave no result", "of": {"calculation": "a core-hole calculation", "settings": {"element": "Fe"}}, "method": {"name": "a core-hole calculation in r²SCAN, for the crystal as relaxed in r²SCAN", "program": "VASP 6.6.1"}, "notes": ["The remaining notes are on the crystal's structure and ground state.", "r²SCAN puts the magnetic metals Cr, Fe and Co too low in energy beside many of their compounds, so one that has been made can seem unstable, most of all where that element is among its competing phases.", "r²SCAN can give a metal moments that are too large, or that the real one lacks, and can choose the wrong order."], "structure": {"cell": {"a": 12.462, "b": 14.273, "c": 4.115}, "sites": [["La", "4g", 0.1589, 0.1806, 0], ["Fe", "4g", 0.0311, 0.5863, 0], ["Fe", "4g", 0.1492, 0.9014, 0], ["Ga", "2a", 0, 0, 0], ["Ga", "2d", 0, 0.5, 0.5], ["Ga", "4g", 0.0942, 0.7437, 0], ["Ga", "4g", 0.1683, 0.4529, 0], ["Ga", "4h", 0.0241, 0.867, 0.5], ["Ga", "4h", 0.0506, 0.3196, 0.5], ["Ga", "4h", 0.1619, 0.6203, 0.5], ["Ga", "4h", 0.1692, 0.0074, 0.5], ["Ga", "4h", 0.2353, 0.8262, 0.5]], "relaxed_in": "r²SCAN", "starting_structure": "a calculated one from the Materials Project"}, "ground_state": {"method": "r²SCAN", "program": "our DFT code", "energy_above_hull_meV_per_atom": 14, "magnetic_order": "antiferromagnetic"}, "notes_on_the_results": {"notes": ["It was stopped before it finished."]}, "run_times": {"this_calculation": ["VASP, r²SCAN ground state with its core levels, unfinished (88 atoms, 60 k-points, spin-polarised): 10 h on 32 vCPUs (Intel Xeon)."]}}